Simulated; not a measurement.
{"title": "The residual resistivity of TiSi2 (C54) with Cl on sites of Si, 2.9 for each 100 of all its sites, which is 4% of its Si sites", "composition, at.%": {"Ti": 33.3, "Si": 63.8, "Cl": 2.9}, "the perfect crystal": "TiSi2 (C54), Fddd (70)", "series": ["The residual resistivity of TiSi2 (C54) with Cl on sites of Si", "The residual resistivity of TiSi2 (C54) with defects, about 3 for each 100 of all the crystal's sites", "The residual resistivity of silicides with Cl on sites of Si, about 3 for each 100 of all the crystal's sites"], "method": "The Kubo–Greenwood formula, summed by our own script on the levels and velocities of plane-wave PAW DFT in VASP 6.6.1, in r²SCAN, PBEsol and LDA, all on structures that PBEsol relaxed at 400 eV on 2×2×2 k-points. Each method has one self-consistent run on each cell, on 8 other inequivalent k-points, at 400 eV, with a Gaussian smearing of 0.1 eV and the PBE PAW datasets Si, Cl and Ti_pv. The runs have no spin, and no moments were tried. A periodic cell conducts perfectly by itself, so each one's conductivity, as a mean over directions, was summed with an added scattering rate η of 0.1 to 0.5 eV (a Lorentzian's half width), and fitted to 1/(ρ + aη) + cη. The result is the cells' mean ρ, and the extrapolation is our own. The atoms are at rest, so it leaves out phonons, as well as grain boundaries, surfaces, spin–orbit coupling and localisation beyond the cell.", "structures found by": "Three supercells of different shapes each had 70 Ti and 140 Si sites. In each, 6 random Si atoms were replaced by Cl. Each cell was shaken and relaxed on the learned potential PET-MAD, and PBEsol then relaxed its atoms and its cell. The disorder is frozen in, and wasn't annealed. We didn't calculate whether the crystal would hold so much, or would hold it in this form, so a real film may instead have other defects, clusters or a second phase.", "our tests": "We compared about 680 of our results with about 3 defects for each 100 sites, in PBEsol, with the dilute limit by another method and program, which they needn't match exactly. In hosts with ample carriers, about 530 defects with no spin gave a median of 0.99 times that limit, with four fifths between 0.78 and 1.22 times, and all between 0.3 and 2.5. Another 70 weak scatterers, whose limit is under 5 µΩ·cm, gave 0.8 to 2.3 times, and 34 that were run with spin 0.2 to 1.9. In semimetals and other hosts with few carriers, 46 gave 0.1 to 3.3 times. That leaves out the cases that we call unresolved and ten whose guests lay in another place, and no larger amount was compared. The functionals share these errors, so their spread is no bound on them.", "lab check": "This method narrowly passed its lab check on crystals. r²SCAN (or PBEsol, for three with moments) was off by a factor of 1.32 on average, where our limit for passing is 1.35, against the measured residual resistivities of 21 crystals with 2 to 26% of vacancies or solutes. It gave 0.6 to 1.3 times the measured value, but 3.5 times for one nitride whose perfect crystal is unstable. It put in the right order all ten pairs that differ only in amount, and whose measured values differ by over 20%. None had interstitials or exchanged atoms, and none was of NiAl, TiN, Ru, Mo, Rh or Ir.", "doubts": ["Some of these results are doubtful; see the notes after them."], "results": {"r²SCAN": {"the residual resistivity, in µΩ·cm": 43.7, "the same from each cell alone, µΩ·cm": [48.2, 44.8, 38.0], "the same from η of 0.2 to 0.6 eV, µΩ·cm": 51.6, "the same for the perfect crystal, which should give zero, µΩ·cm": 1.1, "states at the Fermi level, per eV and atom": 0.27, "the perfect crystal's states there": 0.36}, "PBEsol": {"the residual resistivity, in µΩ·cm": 41.8, "the same from each cell alone, µΩ·cm": [46.0, 43.2, 36.3], "the same from η of 0.2 to 0.6 eV, µΩ·cm": 50.6, "the same for the perfect crystal, which should give zero, µΩ·cm": 1.4, "states at the Fermi level, per eV and atom": 0.3, "the perfect crystal's states there": 0.39}, "LDA": {"the residual resistivity, in µΩ·cm": 41.7, "the same from each cell alone, µΩ·cm": [46.0, 43.2, 36.0], "the same from η of 0.2 to 0.6 eV, µΩ·cm": 50.7, "the same for the perfect crystal, which should give zero, µΩ·cm": 1.4, "states at the Fermi level, per eV and atom": 0.3, "the perfect crystal's states there": 0.4}}, "the methods' range, as % of their mean": 5, "the resistivity over the number of defects for each 100 of all the sites, µΩ·cm": {"r²SCAN": 15, "PBEsol": 15, "LDA": 15}, "each element's rough share of the states at the Fermi level within the atoms' spheres, in r²SCAN, %": {"Ti": 82, "Si": 17, "Cl": 1}, "the relaxed cells, in PBEsol": {"density, g/cm³": 4.18, "the perfect crystal's density, g/cm³": 4.18, "swelling over the perfect crystal with as many sites, % by volume (unsure by 0.5 points or more)": 0.6, "the largest principal strain of any cell against the perfect crystal, at equal volumes, % (unsure by up to 2 points)": 0.2, "rms move of the atoms from their sites, Å": 0.07, "shortest and typical distance from an atom of the first element to the nearest of the second, Å": {"Cl–Cl": [2.76, 4.85], "Cl–Ti": [2.44, 2.47], "Cl–Si": [2.49, 2.7], "Ti–Ti": [3.05, 3.16], "Ti–Si": [2.47, 2.53], "Si–Si": [2.37, 2.5]}}, "the first cell": {"vectors, Å": [[-4.766, -12.277, 4.263], [4.767, 4.096, 12.8], [-11.909, 8.183, 4.266]], "atoms, Å": [["Si", -3.57, -8.77, 6.36], ["Si", -14.3, -2.68, 12.77], ["Si", -2.38, -5.42, 8.53], ["Si", -3.61, -3.38, 6.42], ["Si", -3.72, -0.65, 6.62], ["Si", -2.39, -2.79, 8.52], ["Si", -2.38, 2.76, 8.56], ["Si", -1.2, 0.74, 6.39], ["Si", -1.22, 3.37, 6.39], ["Si", 0.02, 1.32, 8.5], ["Si", -4.78, -5.42, 12.79], ["Si", -3.59, -7.47, 10.64], ["Si", -3.59, -4.8, 10.66], ["Si", -2.39, -6.82, 12.75], ["Si", -2.53, -1.39, 12.99], ["Si", -1.18, -3.49, 10.66], ["Si", 0.01, -2.79, 12.8], ["Si", 0.0, 2.76, 12.82], ["Si", 1.3, 0.78, 10.64], ["Si", 1.16, 3.39, 10.66], ["Si", 2.4, 1.35, 12.79], ["Si", -2.29, -5.42, 16.89], ["Si", -1.21, -7.5, 14.83], ["Si", -1.15, -4.77, 14.85], ["Si", -0.09, -6.83, 16.86], ["Si", -4.77, -5.44, 4.27], ["Si", 1.21, -3.37, 14.92], ["Si", 1.19, -0.71, 14.92], ["Si", -2.38, -6.83, 4.27], ["Si", -1.18, -3.39, 2.12], ["Si", -1.19, -0.78, 1.95], ["Si", -11.81, 5.34, 8.53], ["Si", -4.8, -9.46, 8.52], ["Si", -6.0, 0.72, 6.39], ["Si", -5.99, 3.41, 6.48], ["Si", -4.8, 1.35, 8.53], ["Si", -9.5, -5.44, 12.78], ["Si", -3.57, 4.79, 6.4], ["Si", -8.33, -4.81, 10.66], ["Si", -2.38, 5.43, 8.53], ["Si", -7.15, -1.35, 12.81], ["Si", -5.97, -3.39, 10.67], ["Si", -5.99, -0.69, 10.7], ["Si", -4.8, -2.78, 12.79], ["Si", -4.76, 2.75, 12.82], ["Si", -3.68, 0.78, 10.67], ["Si", -3.57, 3.39, 10.69], ["Si", -2.41, 1.35, 12.82], ["Si", -2.36, 6.84, 12.81], ["Si", -1.2, 4.79, 10.66], ["Si", -5.95, -4.81, 14.95], ["Si", -0.01, 5.39, 12.78], ["Si", -4.77, -1.35, 17.1], ["Si", -3.58, -3.38, 14.92], ["Si", -3.63, -0.67, 15.01], ["Si", -2.37, -2.75, 17.04], ["Si", -7.15, -1.34, 4.29], ["Si", -1.21, 0.69, 14.91], ["Si", -1.19, 3.38, 14.96], ["Si", -4.88, -2.83, 4.27], ["Si", -4.9, 2.69, 4.45], ["Si", -3.57, 0.63, 2.1], ["Si", -2.39, 1.42, 4.26], ["Si", -7.16, -5.43, 8.53], ["Si", -5.87, -7.39, 6.39], ["Si", -5.97, -4.78, 6.4], ["Si", -4.76, -6.83, 8.53], ["Si", -4.82, -1.39, 8.64], ["Si", -8.32, 4.78, 6.44], ["Si", -12.99, -4.87, 10.65], ["Si", -7.14, 5.42, 8.57], ["Si", -11.88, -1.3, 12.78], ["Si", -10.71, -3.38, 10.69], ["Si", -10.7, -0.7, 10.66], ["Si", -9.53, -2.76, 12.83], ["Si", -9.53, 2.74, 12.79], ["Si", -8.34, 0.72, 10.67], ["Si", -8.34, 3.38, 10.68], ["Si", -7.15, 1.33, 12.8], ["Si", -7.12, 6.72, 12.81], ["Si", -5.95, 4.79, 10.69], ["Si", -5.86, 7.39, 10.65], ["Si", -4.74, 5.42, 12.81], ["Si", -9.4, -1.25, 17.04], ["Si", -8.34, -3.38, 14.95], ["Si", -8.3, -0.68, 14.91], ["Si", -7.15, -2.75, 17.06], ["Si", -7.13, 2.76, 17.06], ["Si", -5.95, 0.73, 14.94], ["Si", -5.95, 3.39, 14.94], ["Si", -4.76, 1.34, 17.07], ["Si", -9.52, 2.76, 4.27], ["Si", -3.58, 4.79, 14.93], ["Si", -3.53, 7.44, 14.93], ["Si", -7.18, 1.31, 4.25], ["Si", -11.87, -5.43, 8.52], ["Si", -10.81, -7.39, 6.4], ["Si", -10.71, -4.77, 6.41], ["Si", -9.54, -6.85, 8.56], ["Si", -9.53, -1.34, 8.54], ["Si", -8.34, -3.39, 6.41], ["Si", -8.35, -0.72, 6.41], ["Si", -7.16, -2.76, 8.54], ["Si", -7.17, 2.74, 8.56], ["Si", -13.09, 0.73, 10.67], ["Si", -1.2, -4.8, 6.39], ["Si", -11.9, 1.34, 12.8], ["Si", 0.09, -1.39, 8.36], ["Si", -10.69, 4.78, 10.67], ["Si", -10.81, 7.41, 10.58], ["Si", -9.5, 5.4, 12.8], ["Si", 2.3, 2.84, 8.53], ["Si", -13.11, -0.58, 14.9], ["Si", 0.02, -5.44, 12.76], ["Si", -10.7, 0.73, 14.93], ["Si", -10.7, 3.39, 14.91], ["Si", -9.5, 1.35, 17.06], ["Si", -9.54, 6.85, 17.05], ["Si", -8.32, 4.81, 14.94], ["Si", -8.34, 7.45, 14.92], ["Si", -7.14, 5.43, 17.07], ["Si", -7.12, 10.93, 16.99], ["Si", -5.76, 8.83, 15.14], ["Si", -10.65, -0.67, 19.2], ["Si", -9.46, 5.48, 4.35], ["Si", -14.28, -1.28, 8.49], ["Si", -8.32, 0.74, 19.21], ["Si", -13.08, -0.69, 6.38], ["Si", -11.9, -2.75, 8.54], ["Si", -11.91, 2.73, 8.52], ["Si", -10.72, 0.71, 6.4], ["Si", -10.72, 3.38, 6.4], ["Si", -9.54, 1.33, 8.54], ["Si", -9.52, 6.81, 8.49], ["Cl", -15.48, -3.34, 10.64], ["Cl", -1.2, -0.73, 10.7], ["Cl", -2.41, -1.35, 4.29], ["Cl", -8.37, -8.89, 6.39], ["Cl", -8.39, 8.87, 10.59], ["Cl", -7.02, 9.56, 12.89], ["Ti", -1.19, -6.13, 10.65], ["Ti", -2.39, -8.22, 8.51], ["Ti", -1.18, 1.97, 10.68], ["Ti", -2.34, -0.01, 8.61], ["Ti", -3.58, -6.15, 14.89], ["Ti", 0.0, 4.1, 8.51], ["Ti", -1.18, -2.05, 14.94], ["Ti", -2.39, -4.07, 12.77], ["Ti", -3.55, -2.05, 2.18], ["Ti", -0.01, -0.01, 12.74], ["Ti", -5.95, -10.24, 6.36], ["Ti", 2.38, 4.14, 12.74], ["Ti", -3.57, -6.12, 6.4], ["Ti", -4.77, -8.21, 4.24], ["Ti", -1.23, -2.04, 6.32], ["Ti", -2.39, -4.03, 4.27], ["Ti", 1.2, 2.02, 6.38], ["Ti", -0.02, -0.01, 4.18], ["Ti", -3.56, 6.14, 10.68], ["Ti", -4.76, 4.09, 8.56], ["Ti", -5.96, -2.05, 14.95], ["Ti", -7.15, -4.09, 12.81], ["Ti", -3.56, 2.05, 14.95], ["Ti", -4.76, -0.01, 12.82], ["Ti", -1.13, 6.17, 14.95], ["Ti", -2.37, 4.09, 12.81], ["Ti", -8.34, -6.21, 6.4], ["Ti", -4.74, -4.11, 17.12], ["Ti", -5.95, -2.03, 6.43], ["Ti", -7.15, -4.09, 4.28], ["Ti", -3.56, 2.02, 6.43], ["Ti", -4.71, -0.03, 4.28], ["Ti", -5.96, -6.14, 10.66], ["Ti", -7.17, -8.19, 8.47], ["Ti", -3.52, -2.01, 10.7], ["Ti", -4.77, -4.09, 8.54], ["Ti", -10.75, -2.06, 14.98], ["Ti", -11.95, -4.09, 12.83], ["Ti", -8.33, 2.06, 14.93], ["Ti", -9.53, -0.01, 12.8], ["Ti", -5.94, 6.16, 14.94], ["Ti", -7.15, 4.07, 12.81], ["Ti", -8.34, -2.04, 19.21], ["Ti", -4.79, 8.21, 12.83], ["Ti", -10.72, -2.04, 6.41], ["Ti", -7.13, 0.01, 17.07], ["Ti", -8.34, 2.04, 6.41], ["Ti", -4.75, 4.1, 17.07], ["Ti", -5.95, 6.13, 6.41], ["Ti", -7.13, 4.08, 4.29], ["Ti", -8.34, -2.05, 10.68], ["Ti", -9.53, -4.09, 8.54], ["Ti", -5.96, 2.05, 10.68], ["Ti", -7.15, -0.01, 8.55], ["Ti", 1.14, -2.0, 10.64], ["Ti", 0.0, -4.08, 8.52], ["Ti", -8.3, 10.23, 14.87], ["Ti", -9.51, 8.18, 12.73], ["Ti", -10.69, 2.07, 19.15], ["Ti", -11.88, -0.08, 17.04], ["Ti", -13.11, 2.05, 6.39], ["Ti", -9.52, 4.1, 17.06], ["Ti", -10.74, 6.21, 6.4], ["Ti", -7.15, 8.18, 17.07], ["Ti", -13.13, -2.06, 10.64], ["Ti", -14.31, -4.06, 8.58], ["Ti", -10.73, 2.05, 10.67], ["Ti", -11.91, 0.0, 8.53], ["Ti", -8.35, 6.22, 10.66], ["Ti", -9.53, 4.07, 8.53]]}, "notes_on_the_results": {"doubts": ["In PBEsol and LDA a higher range of η moves the value by over 20%."]}, "run_times": ["relaxations with the learned potential PET-MAD, and not DFT, 4 runs (210 atoms): 32 to 51 s each on 4 vCPUs (AMD EPYC, Intel Xeon).", "PBEsol relaxation, in VASP, 4 runs (210 atoms): 601 to 1,830 s each on 32 vCPUs (AMD EPYC, Intel Xeon).", "r²SCAN single point with optical matrix elements, in VASP, 6 runs (210 atoms): 2,685 to 2,865 s each on 32 vCPUs (AMD EPYC, Intel Xeon).", "PBEsol single point with optical matrix elements, in VASP, 6 runs (210 atoms): 1,251 to 3,015 s each on 32 vCPUs (AMD EPYC, Intel Xeon).", "LDA single point with optical matrix elements, in VASP, 6 runs (210 atoms): 875 to 2,622 s each on 32 vCPUs (AMD EPYC, Intel Xeon)."]}